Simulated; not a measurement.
{"formula": "MgAg7Zn4", "space_group": "P-1", "property": "orbital make-up of the electronic states", "method": {"name": "r²SCAN, with Löwdin's projections of the states", "program": "our DFT code", "known_error": "In our tests on 61 crystals, our DFT code and VASP agreed within 0.05 eV on a centre and 1 point on a share nine times in ten, but another choice of orbitals often changes a share by 10 to 60% of itself, and typically moves a centre by 0.1 eV, or by 0.3 for an early metal's d and 0.7 for a metal's p."}, "notes": ["Our DFT code projects the states on free atoms' orbitals, made orthogonal by Löwdin's method, and our own script averages over energy, so counts and shares are approximate.", "A shell's centre is the mean energy of the middle 80% of its filled states, over all its element's atoms, and its marks are the means around their 10% and 90% points. Its count includes its share of the bonds, so a formally empty shell has one too.", "In our tests against measurement (in arXiv:1505.05245 and arXiv:2007.11150), r²SCAN put the d states of Zn and Cd 1.6 to 3.2 eV too high.", "Energies are from the Fermi level, and states are counted down to −12 eV, or −17 for Zn 3d. A shell may have gaps between its marks, so its centre is a mean and needn't be a level. Weight in a distant band can pull a mark far out, and the centre too.", "Densities of states are of both spins, and are converged to about 5%, except beside narrow peaks and in dips. Those at the Fermi level are averaged over about 0.1 eV, so beside a steep edge they take in its tail."], "caution": "Some of these results are doubtful; see the notes after them.", "values": {"filled_shells": {"Ag 4d": {"electrons_per_atom": 9.9, "centre_eV": -5.24, "lower_mark_eV": -6.5, "upper_mark_eV": -4.1}, "Zn 3d": {"electrons_per_atom": 10.0, "centre_eV": -7.72, "lower_mark_eV": -8.0, "upper_mark_eV": -7.0}}, "states_at_the_fermi_level_per_eV_per_atom": 0.24, "mean_states_per_eV_per_atom_in_ranges_from_the_fermi_level": {"−1.5 to 0 eV": 0.27, "−0.3 to 0 eV": 0.25, "0 to 0.3 eV": 0.23, "0 to 1.5 eV": 0.23}, "shares_at_the_fermi_level_percent": {"Ag 4d": 8, "Zn 3d": 1, "the rest": 92}, "states_at_the_fermi_level_per_eV_per_atom_of_its_element": {"Ag 4d": 0.031, "Zn 3d": 0.004}}, "structure": {"cell": {"a": 5.09, "b": 5.551, "c": 7.389, "alpha": 77.44, "beta": 73.33, "gamma": 89.13}, "sites": [["Mg", "1a", 0, 0, 0], ["Ag", "1c", 0, 0.5, 0], ["Ag", "2i", 0.1741, 0.913, 0.3459], ["Ag", "2i", 0.3193, 0.3312, 0.6565], ["Ag", "2i", 0.494, 0.7494, 1.0009], ["Zn", "2i", 0.1648, 0.4199, 0.325], ["Zn", "2i", 0.348, 0.825, 0.6683]], "relaxed_in": "r²SCAN", "starting_structure": "a calculated one from the Alexandria database"}, "ground_state": {"method": "r²SCAN", "program": "our DFT code", "energy_above_hull_meV_per_atom": 21, "magnetic_order": "none"}, "notes_on_the_results": {"notes": ["Within 1.5 eV of the Fermi level the density of states, per eV and atom and averaged over about 0.1 eV, is highest (0.29) at −0.85 eV. Within 1.5 eV of the Fermi level it is lowest (0.22) at +0.60 eV.", "The rest of the states lies in shells that aren't named, such as most elements' outer s, or in no orbital, as between the atoms. At the Fermi level it is so large that the named shells are a poor description. Most metals' empty p shells aren't projected on, so their neighbours' counts and shares take in part of that weight."]}, "run_times": {"this_property": ["Our DFT code, r²SCAN single point with density of states (12 atoms, 245 k-points, 1,680-point k-mesh for the density of states): 95 s on 16 vCPUs (AMD EPYC)."]}}